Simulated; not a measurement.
{"formula": "Ce4N2Se3", "space_group": "C2/c", "property": "plasma frequency and Fermi velocity", "method": {"name": "r²SCAN", "program": "The DFT code and BoltzTraP2 26.3.1", "known_error": "In our tests on 28 metals, its plasma frequencies missed the measured ones by 13% in the median and were mostly too high, most of all in the magnets Fe and FeSn, at 1.7 and 2.6 times the measured."}, "notes": ["BoltzTraP2 interpolated the bands from 365 irreducible k-points. The sums over the Fermi surface are at 300 K, without spin–orbit coupling. The plasma frequency is Drude's, unscreened. All electrons are taken to have one mean free path λ, which isn't calculated. Correlations that make electrons heavier are left out.", "These are the figures of the magnetic order that is given, and can change much with that order.", "Where Ce's 4f states lie at the Fermi level, their correlation can make the real velocity and plasma frequency far lower.", "The remaining notes are on the crystal's structure and ground state.", "r²SCAN leaves the 4f electron of trivalent Ce at the Fermi level, which can make an insulator a metal. A partly filled 4f shell has several states in r²SCAN, and a calculation can end in one that is up to 0.1 eV per atom above the lowest.", "r²SCAN can give a metal moments that are too large, or that the real one lacks, and can choose the wrong order."], "caution": "Some of these results are doubtful; see the notes after them.", "structure": {"cell": {"a": 13.172, "b": 10.21, "c": 6.511, "beta": 90.3}, "sites": [["Ce", "8f", 0.1257, 0.1815, 0.0285], ["Ce", "8f", 0.1648, 0.4239, 0.5757], ["N", "8f", 0.2056, 0.3749, 0.9168], ["Se", "4e", 0, 0.4021, 0.25], ["Se", "8f", 0.117, 0.1313, 0.5385]], "relaxed_in": "r²SCAN", "starting_structure": "a calculated one from the Materials Project"}, "values": {"plasma_frequency_eV": 0.28, "rms_fermi_velocity_1e5_m_per_s": 0.81, "resistivity_times_mean_free_path_1e-16_ohm_m2": 617, "lowest_plasma_frequency_eV": 0.22, "highest_plasma_frequency_eV": 0.33, "resistivity_times_mean_free_path_along_best_axis_1e-16_ohm_m2": 474, "resistivity_times_mean_free_path_along_worst_axis_1e-16_ohm_m2": null, "spin_polarisation_of_current_percent": 98}, "ground_state": {"method": "r²SCAN", "program": "dft", "energy_above_hull_meV_per_atom": 0, "magnetic_order": "ferromagnetic", "kind_of_order_is_decided_in_this_method": false}, "notes_on_the_results": {"notes": ["The plasma frequency is 0.33 eV at 10° from a, 0.30 at 10° from the normal to the ab plane and 0.22 along b, with a root mean square of 0.28.", "The resistivity times λ is 474 × 10⁻¹⁶ Ω m² at 6° from a, 522 at 6° from the normal to the ab plane and 1200 along b, with a harmonic mean of 617. A product of over 999 isn't given as a value, since it is only rough, and the k-mesh's noise can make it far too low.", "The mean plasma frequency is 0.28 eV for the majority spin and 0.03 eV for the minority spin, which add in squares. In these sums the two spins have 0.12 and 0.00 states per eV and atom. With one relaxation time, the current's spin polarisation is 98%, in favour of the majority spin.", "In this method it has few carriers, whose number rests on a slight overlap of the bands, so these figures are only rough.", "The remaining notes are on the crystal's structure and ground state.", "The magnetic order is undecided, since the lowest states are too close to rank with confidence.", "The ground state's bands, in r²SCAN, touch or overlap only slightly, and that functional can close a real gap."]}, "run_times": {"this_property": ["r²SCAN single point with band energies, 5 runs (18 atoms, 224 k-points, spin-polarised): from 9.0 min (bands at 320 k-points) to 11 min (bands at 365 k-points) on 32 vCPUs (AMD EPYC), summing to 50 min.", "BoltzTraP2, band interpolation and Boltzmann transport, 3 runs (18 atoms, 14 bands): from 6 s (59 irreducible k-points) to 6 s (365 irreducible k-points) on 4 vCPUs (AMD EPYC), summing to 18 s.", "Together these used 27 vCPU-hours."]}}